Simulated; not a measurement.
{"formula": "Sr2CoO2Cl2", "space_group": "I4/mmm", "property": "magnetic ground state among collinear orders", "method": {"name": "r²SCAN+U (U = 2.3 eV on Co)", "program": "dft", "known_error": "On oxides and halides with a U in our tests, it told rightly whether a magnet has a net moment or is an antiferromagnet in 158 of 184, missed measured ordered moments by 0.3 μB on average, and gave an order to 10 of 11 that really have none. Its competing phases and elements may have used one too. Put on one zero, their energies agreed within 0.13 meV per atom in nine of ten, but about one magnetic run in fifty ended in another state."}, "notes": ["The moments are spins alone, and a site's is that within a sphere whose radius is about 0.4 of its atom's shortest bond.", "In our tests on oxides, the gap in r²SCAN with a U missed measured ones by 0.5 eV on average, and was about as often too wide as too narrow."], "caution": "Some of these results are doubtful; see the notes after them.", "structure": {"cell": {"a": 4.057, "c": 15.214}, "sites": [["Sr", "4e", 0, 0, 0.3927], ["Co", "2a", 0, 0, 0], ["O", "4c", 0, 0.5, 0], ["Cl", "4e", 0, 0, 0.1799]], "relaxed_in": "r²SCAN+U (U = 2.3 eV on Co)", "starting_structure": "a calculated one from the Materials Project"}, "values": {"magnetic_order": "antiferromagnetic", "kind_of_order_is_decided_in_this_method": true, "net_moment_μB_per_formula_unit": 0.0, "site_moments_μB": {"Co": [2.48, -2.48]}, "list_of_orders": [{"order": "the ground state's order (spins opposed in all of the Co–Co pairs at 4.07 Å and half at 8.12 Å)", "energy_meV_per_magnetic_atom": -100}, {"order": "spins opposed in half of the Co–Co pairs at 4.07 Å and half at 8.12 Å", "energy_meV_per_magnetic_atom": -57}, {"order": "spins opposed in none of the Co–Co pairs at 4.07 Å and all at 8.12 Å", "energy_meV_per_magnetic_atom": 0.0}, {"order": "parallel spins", "energy_meV_per_magnetic_atom": 0}]}, "ground_state": {"method": "r²SCAN+U", "program": "dft", "energy_above_hull_meV_per_atom": 0}, "notes_on_the_results": {"notes": ["By their coarse meshes of k-points, the list's energies can be several meV off.", "Spins are opposed in all of the Co–Co pairs at 4.06 Å and in none at 5.74 Å. The spins form alternating (110) layers, 2.9 Å apart. The pairs that O bridges at over 140° are Co–O–Co at 4.06 Å (180°), all opposed.", "This is the lowest state found from five collinear starts. The list's distances and energies, per Co, are from rougher runs with fewer k-points, on the structure relaxed from parallel spins. With the two compared states relaxed and with the full k-points, this state lies 100 meV per Co below parallel spins. The list leaves out the state without moments, which lies at +1916.", "The electrons with a U may settle in several states, and this is the lowest that a search found in this cell."]}}